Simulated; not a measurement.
{"formula": "Ag2Cr2GeS6", "space_group": "C2/m", "property": "surface energy and band edges", "of": {"face": "(0 0 1)", "termination": "half a plane of Ag, with 3 S at 2.29 Å beneath it as cut"}, "method": {"name": "r²SCAN on a slab, with HSE06 for the band edges that are marked so", "program": "dft", "known_error": "Magnets with a gap are untested, and on ten faces of other crystals ionisation energies were on average 0.8 eV too low in r²SCAN and 0.4 eV off in HSE06, and up to 1.7 and 1.1 too low."}, "notes": ["The slab was started in the crystal's magnetic order, and no other was tried at the face.", "The moments are sizes, for each element's outermost atoms, however deep those lie. Each is within a sphere whose radius is about 0.4 of its atom's shortest bond, so a change in that bond at the face changes the value by that alone.", "The cut leaves half of one plane on each side, and a face that ends in a whole plane can have very different values.", "The cut breaks 6.3 Ag–S (2.36 Å) bonds per nm², for the two new faces together.", "The slab's atoms weren't shaken in DFT, so any distortion that orders the orbitals at the face may have been missed. In our tests with a U on six faces whose ions have a choice of orbitals, shaking lowered two surface energies, by 12 and 23%.", "The slab is bare and stoichiometric. A learned potential (PET-OMat) chose its cut and starting positions, from which r²SCAN relaxed it, with its middle held. A reconstruction may have been missed.", "The remaining notes are on the crystal's structure and ground state.", "r²SCAN can choose the wrong magnetic order, or give one to a crystal that really has none."], "caution": "Some of these results are doubtful; see the notes after them.", "structure": {"cell": {"a": 6.087, "b": 10.418, "c": 7.274, "beta": 98.67}, "sites": [["Ag", "4g", 0, 0.1601, 0], ["Cr", "4h", 0, 0.3409, 0.5], ["Ge", "2c", 0, 0, 0.5], ["S", "4i", 0.3583, 0, 0.6863], ["S", "8j", 0.1359, 0.1687, 0.3215]], "relaxed_in": "r²SCAN", "starting_structure": "a calculated one from the Alexandria database", "slab": {"atoms": 66, "thickness_A": 21.6, "surface_cell": {"a": 6.09, "b": 10.42, "gamma": 90.0}}}, "values": {"surface_energy_J_per_m2": 0.54, "ionisation_energy_eV": 4.32, "electron_affinity_eV": 2.86, "ionisation_energy_hse06_eV": 4.61, "electron_affinity_hse06_eV": 2.54, "gap_at_face_eV": 1.47, "tensile_surface_stress_averaged_over_directions_N_per_m": -0.5, "outer_atoms_move_out_from_slab_middle_A": {"Ag": -0.75}, "moment_within_spheres_of_topmost_atoms_μB": {"Cr": 2.69}, "their_moment_within_spheres_in_the_crystal_μB": {"Cr": 2.66}}, "ground_state": {"method": "r²SCAN", "program": "dft", "energy_above_hull_meV_per_atom": 38, "magnetic_order": "antiferromagnetic"}, "notes_on_the_results": {"notes": ["Relaxing forms new Ag–S bonds of 2.53 Å in place of severed ones.", "It moves Ag atoms by up to 1.7 Å, so the values are of a face that has rearranged, and may no longer end as it was cut.", "The remaining notes are on the crystal's structure and ground state.", "Without a U, the gap in r²SCAN of a compound with moments on an open d shell can be several times too narrow."]}, "run_times": {"this_property": ["The learned potential PET-OMat, first guess at the structure, which DFT may not use (22 atoms): 14 s on 4 vCPUs (AMD EPYC).", "The learned potential PET-OMat, screening and relaxations of candidate slabs, 4 runs: from 85 s (at most 96 atoms, 1 face) to 6.0 min (at most 96 atoms, 12 faces) on 16 vCPUs (AMD EPYC), summing to 14 min.", "r²SCAN relaxation in a fixed cell, 8 runs (spin-polarised, cell with vacuum): from 67 s (44 atoms, 6 k-points, 8 steps) to 5.2 min (88 atoms, 8 k-points, 7 steps) on 16 vCPUs, summing to 20 min.", "r²SCAN single point, 17 runs (spin-polarised): from 8 s (22 atoms, 32 k-points) to 3.2 min (132 atoms, 6 k-points, cell with vacuum) on 16 vCPUs, summing to 18 min.", "r²SCAN single point with band energies, 4 runs (spin-polarised, cell with vacuum): from 2.1 min (66 atoms, 8 k-points, bands at 17 k-points) to 7.2 min (132 atoms, 6 k-points, bands at 14 k-points) on 16 vCPUs, summing to 17 min.", "r²SCAN single point with band energies (22 atoms, 18 k-points, bands at 1 k-point, spin-polarised): 19 s on 4 vCPUs (AMD EPYC).", "HSE06 single point with band energies (22 atoms, 18 k-points, bands at 3 k-points, spin-polarised): 51 s on 16 vCPUs (AMD EPYC).", "HSE06 single point, 4 runs (spin-polarised, cell with vacuum): from 2.6 min (44 atoms, 4 k-points) to 15 min (66 atoms, 6 k-points) on 16 vCPUs, summing to 28 min.", "Together these used 26 vCPU-hours.", "These runs were for 4 cuts of its faces together."]}}